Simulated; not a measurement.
{"formula": "ZrW3Fe8", "space_group": "P3m1", "property": "electric field gradients and quadrupole couplings", "method": {"name": "r²SCAN", "program": "dft", "known_error": "In our tests on 74 crystals, none a known magnet or with a U, 83 quadrupole couplings lay typically 10% from the measured ones, but small ones can be far off, and in four salts with nearly degenerate d orbitals Fe's Mössbauer splittings were mostly 1.6 to 3 times too large."}, "notes": ["The gradients are for atoms at rest. Vzz is the tensor's principal value of largest size. A coupling is the size of eQVzz/h, for the isotope's tabulated quadrupole moment Q (Stone, IAEA, INDC(NDS)-0833, 2021). A site's number counts its element's sites in the structure's order.", "Spin–orbit coupling is left out, which can move the gradients at and beside W. In our tests it moved some heavy elements' by next to nothing, and Bi's in Bi₂Se₃ by over half.", "We haven't compared a gradient at W1, W2 and W3 with measurement, so the known error doesn't cover it.", "The gradients are those of the magnetic state, whose order, uneven filling of the orbitals or slight distortion can give a site a gradient or an asymmetry that the structure's symmetry forbids. Where it makes a site's atoms differ, the largest is given. An NQR line leaves out the hyperfine field of that order, which would split it.", "The remaining notes are on the crystal's structure and ground state.", "r²SCAN puts the magnetic metals Cr, Fe and Co too low in energy beside many of their compounds, so one that has been made can seem unstable, most of all where that element is among its competing phases.", "r²SCAN can give a metal moments that are too large, or that the real one lacks, and can choose the wrong order."], "caution": "Some of these results are doubtful; see the notes after them.", "values": {"sites": {"Zr": {"Vzz_1e21_V_per_m2": 0.17, "asymmetry": 0.0, "Vzz_axis": "along c (towards a neighbouring W)", "isotope": "91Zr", "quadrupole_coupling_size_MHz": 0.723, "highest_NQR_line_MHz": 0.217}, "W1": {"Vzz_1e21_V_per_m2": 2.89, "asymmetry": 0.0}, "W2": {"Vzz_1e21_V_per_m2": -3.48, "asymmetry": 0.0}, "W3": {"Vzz_1e21_V_per_m2": -5.62, "asymmetry": 0.0}, "Fe1": {"Vzz_1e21_V_per_m2": -4.92, "asymmetry": 0.0}, "Fe2": {"Vzz_1e21_V_per_m2": -5.5, "asymmetry": 0.0}, "Fe3": {"Vzz_1e21_V_per_m2": -4.16, "asymmetry": 0.4}, "Fe4": {"Vzz_1e21_V_per_m2": -3.54, "asymmetry": 0.13}}}, "structure": {"cell": {"a": 4.844, "c": 7.91}, "sites": [["Zr", "1a", 0, 0, 0], ["W", "1a", 0, 0, 0.3907], ["W", "1b", "1/3", "2/3", 0.4971], ["W", "1b", "1/3", "2/3", 0.8621], ["Fe", "1c", "2/3", "1/3", 0.4366], ["Fe", "1c", "2/3", "1/3", 0.9352], ["Fe", "3d", 0.4972, 0.5028, 0.1909], ["Fe", "3d", 0.8354, 0.1646, 0.6843]], "relaxed_in": "r²SCAN", "starting_structure": "a calculated one from the Alexandria database"}, "ground_state": {"method": "r²SCAN", "program": "dft", "energy_above_hull_meV_per_atom": 149, "magnetic_order": "ferromagnetic"}, "notes_on_the_results": {"notes": ["At Zr, a coarser mesh of k-points changes the gradient by 5%.", "At W1, W2, W3, Fe1, Fe2, Fe3 and Fe4, a coarser mesh of k-points may change the gradient by up to a quarter, or by 0.04 × 10²¹ V/m² where it is small."]}, "run_times": {"this_property": ["r²SCAN single point with electric field gradients, 2 runs (12 atoms, spin-polarised): 44 s (700 k-points) and 4.5 min (1,352 k-points) on 16 vCPUs."]}}